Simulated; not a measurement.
{"reaction": "Si(vinyl)(OMe)3 → SiH(OMe)3 + C2H2", "what": "β-Hydride elimination from vinyl in trimethoxy(vinyl)silane, in the gas", "ligands": {"vinyl": "vinyl", "OMe": "methoxo"}, "about": "Each species is calculated as one uncharged molecule in vacuum, in its lowest form found, whatever its form in a real solid, liquid or vapour. Molecules are chosen to fill series, and some have never been made.", "series": ["β-Hydride elimination from vinyl in M(vinyl)(OMe)3, in the gas", "β-Hydride elimination from X in Si(OMe)3X, in the gas", "β-Hydride elimination from vinyl in Si(vinyl)Z3, in the gas"], "method": {"program": "The DFT code, in Gaussian basis sets, with all electrons and scalar relativity (X2C).", "structures": "Shapes, conformers and spins were searched with the learned potential OrbMol-v2. The lowest few of each spin were then relaxed in PBE0-D3(BJ), which also gave the harmonic vibrations. That used x2c-TZVPPall on C and H, and the energies' basis on other atoms.", "energies": "Single points on those structures, each with a search for lower electronic states, in x2c-TZVPPall (quadruple zeta from K on) with added diffuse functions, and with no counterpoise correction. Open shells are unrestricted, and so is a singlet where that lowers it. Each species has the spin that is lowest in ωB97M-V, which is the main method. ωB97M(2) is a double hybrid.", "CCSD(T)": "On restricted Hartree–Fock orbitals, in x2c-TZVPPall, plus MP2's change on going to x2c-QZVPPall with added diffuse functions. Hf to Hg instead have cc-pwCVTZ-PP and cc-pwCVQZ-PP, with core potentials. The valence is correlated, with any shells just under it, and the rest is frozen. It isn't extrapolated to a complete basis.", "thermal_terms": "An ideal gas at 1 bar, of rigid rotors with PBE0-D3(BJ)'s unscaled harmonic vibrations. The entropy of modes under about 100 cm⁻¹ is damped by Grimme's formula. Only one conformer counts, so entropies and free energies of floppy molecules are rough. All the methods share these terms, and the spin–orbit shift.", "charges_and_bond_orders": "Intrinsic charges and spin populations come from the DFT code's own form of intrinsic atomic orbitals, and bond orders are Wiberg–Mayer indices in similar orbitals.", "spin_orbit_coupling": "Only degenerate radicals' first-order lowering is counted, from their PBE0 orbitals, or for a free atom from the DFT code's built-in PBE atom."}, "check_against_measurements": "This kind of step is unchecked, as the check had no such case. On 16 measured enthalpies of reductive elimination (of H2, CH4, SiH4 or a halogen, mostly from groups 13 and 14), ωB97M-V is off by a mean of 11 kJ/mol (3.7%), and passes the marks that were set beforehand.", "check_of_the_search": "Of 139 random reactions that were searched again, with 2.5 times the effort and other random starts, 0 of 263 species and 2 of 32 saddles came out over 4 kJ/mol lower. The largest fall in a barrier was 41 kJ/mol (13%). The reaction enthalpies moved by a mean of 0.1 kJ/mol (0.04%). That leaves out 1 whose repeat hadn't ended.", "products_less_reactants": {"enthalpy_at_298_K_kJ_per_mol": {"ωB97M-V": 188.7, "PBE0-D3(BJ)": 207.3, "r²SCAN-D4": 199.2, "ωB97M(2)": 182.9, "CCSD(T)": 181.2}, "agreement": "The 5 values agree on its sign. They span 26 kJ/mol, or 14% of ωB97M-V's.", "its_parts_kJ_per_mol": {"ωB97M-V electronic energy": 204.7, "spin–orbit shift": 0.0, "PBE0-D3(BJ) zero-point energy": -19.1, "heating to 298 K": 3.1}, "PBE0-D3(BJ)_entropy_at_298_K_J_per_mol_K": 152, "ωB97M-V_Gibbs_energy_at_1_bar_kJ_per_mol": {"298 K": 143, "500 K": 112, "700 K": 80}, "D3(BJ)_dispersion's_part_of_PBE0's_value_kJ_per_mol": 12.0}, "barrier": {"path": "One step, in the reactant's spin, in which a hydrogen moves from the ligand's β carbon to the centre, through a four-membered ring. No other mechanism was searched, and one may be faster.", "search": "It's the lowest found in 40 tries with the learned potential OrbMol-v2, refined in PBE0-D3(BJ). It was followed downhill to both sides in PBE0-D3(BJ) too.", "check_against_measurements": "This reaction counts as unchecked, as the check had too few cases like it. A check on 9 measured activation energies (of β-hydride elimination from alkyls of B, Al and Ga, and of the decay of SiH4, Si2H6 and GeH4) missed its marks, as only 5 gave a saddle in PBE0. With ωB97M-V added for such saddles, 9 of the same cases give one, and ωB97M-V is off by a mean of 10 kJ/mol (6.3%), and most on Si2H6, whose saddle lies under its products. Its changes between like molecules are 83% off, and too few are clear for a verdict.", "from_the_separate_reactants_to_the_saddle_without_tunnelling": {"enthalpy_at_298_K_kJ_per_mol": {"ωB97M-V": 374.3, "PBE0-D3(BJ)": 373.0, "r²SCAN-D4": 363.1, "ωB97M(2)": 379.4, "CCSD(T)": 381.8}, "agreement": "The 5 values agree on its sign. They span 19 kJ/mol, or 5% of ωB97M-V's.", "its_parts_kJ_per_mol": {"ωB97M-V electronic energy": 392.2, "spin–orbit shift": 0.0, "PBE0-D3(BJ) zero-point energy": -16.3, "heating to 298 K": -1.6}, "PBE0-D3(BJ)_entropy_at_298_K_J_per_mol_K": -16, "ωB97M-V_Gibbs_energy_at_1_bar_kJ_per_mol": {"298 K": 379, "500 K": 380, "700 K": 379}, "D3(BJ)_dispersion's_part_of_PBE0's_value_kJ_per_mol": -0.9}, "saddle_in_PBE0-D3(BJ)": {"imaginary_wavenumber_cm⁻¹": 717, "breaking": [{"bond": "C–H", "length_Å": 1.629, "order": 0.24}, {"bond": "Si–C", "length_Å": 2.19, "order": 0.29}], "forming": [{"bond": "Si–H", "length_Å": 1.564, "order": 0.49}], "moving_hydrogen's_intrinsic_charge_e": -0.14, "centre's_intrinsic_charge_e": 1.61, "atoms_Å": "Si 0.000 0.000 0.000; C 0.515 -0.959 1.994; C -0.681 -1.162 1.727; H 1.423 -0.922 2.565; H 1.337 -0.292 0.756; H -1.630 -1.513 2.076; C -1.197 -2.318 -0.882; O -0.322 -1.235 -1.027; H -2.189 -1.998 -0.550; H -0.812 -3.055 -0.171; H -1.297 -2.800 -1.857; C -1.466 2.270 -0.087; O -1.188 1.014 0.500; H -2.313 2.700 0.450; H -0.610 2.943 -0.010; H -1.726 2.169 -1.143; C 1.901 0.628 -1.787; O 0.794 1.038 -1.033; H 2.655 0.128 -1.164; H 1.607 -0.063 -2.583; H 2.364 1.509 -2.237"}}, "rates": {"method": "Transition-state theory for this one path, with no tunnelling or recrossing. It's capped where the step or its reverse would outrun the collisions of hard spheres 5 Å across. It's the forward rate alone, in the high-pressure limit, so a small molecule at a reactor's pressure can be far slower, and a surface far faster. The rates aren't checked against measurements, and an error of 10 kJ/mol changes one 8-fold at 300 °C. The methods share their entropies, whose error can be tenfold too, and isn't in the spread.", "200 °C": {"log10_of_the_rate_per_s": {"ωB97M-V": -28.9, "PBE0-D3(BJ)": -28.8, "r²SCAN-D4": -27.7, "ωB97M(2)": -29.5, "CCSD(T)": -29.8}, "spread_across_methods_in_powers_of_ten": 2.1, "in_ωB97M-V": {"set_by": "the saddle", "ΔH_kJ_per_mol": 375, "log10_of_the_prefactor_of_exp(−ΔH/RT)_per_s": 12.5}}, "300 °C": {"log10_of_the_rate_per_s": {"ωB97M-V": -21.5, "PBE0-D3(BJ)": -21.4, "r²SCAN-D4": -20.5, "ωB97M(2)": -22.0, "CCSD(T)": -22.2}, "spread_across_methods_in_powers_of_ten": 1.7, "in_ωB97M-V": {"set_by": "the saddle", "ΔH_kJ_per_mol": 375, "log10_of_the_prefactor_of_exp(−ΔH/RT)_per_s": 12.7}}, "400 °C": {"log10_of_the_rate_per_s": {"ωB97M-V": -16.3, "PBE0-D3(BJ)": -16.2, "r²SCAN-D4": -15.4, "ωB97M(2)": -16.7, "CCSD(T)": -16.9}, "spread_across_methods_in_powers_of_ten": 1.5, "in_ωB97M-V": {"set_by": "the saddle", "ΔH_kJ_per_mol": 375, "log10_of_the_prefactor_of_exp(−ΔH/RT)_per_s": 12.8}}}, "species": [{"species": "Si(vinyl)(OMe)3", "name": "trimethoxy(vinyl)silane", "formula": "C5H12O3Si", "spin": "singlet", "starts_relaxed": {"by the learned potential": 40, "by DFT, until clearly higher": 3}, "in_PBE0-D3(BJ)": {"bonds_to_the_centre": [{"ligand": "vinyl", "count": 1, "distances_Å": {"Si–C": 1.846}, "bond_order": 0.81, "relaxed_force_constant_N_per_m": 317, "ligand's_intrinsic_charge_e": -0.31}, {"ligand": "OMe", "count": 2, "distances_Å": {"Si–O": 1.638}, "bond_order": 0.75, "relaxed_force_constant_N_per_m": 460, "ligand's_intrinsic_charge_e": -0.46}, {"ligand": "OMe", "count": 1, "distances_Å": {"Si–O": 1.627}, "bond_order": 0.79, "relaxed_force_constant_N_per_m": 492, "ligand's_intrinsic_charge_e": -0.45}], "angles_degrees": {"C–Si–O": [107, 111, 113], "O–Si–O": [106, 108, 113]}, "centre's_charge_e": {"intrinsic": 1.68, "Bader": 3.18}, "dipole_moment_D": 1.08, "highest_filled_level_eV": -7.96, "orbital_gap_eV": 7.42, "zero_point_energy_kJ_per_mol": 450.7, "entropy_at_298_K_J_per_mol_K": 478, "strongest_harmonic_infrared_bands_[cm⁻¹,km/mol]": [[792, 138], [834, 129], [1146, 593], [1217, 282], [3024, 178]], "atoms_Å": "Si 0.000 0.000 0.000; C 1.143 -2.118 1.425; C 0.525 -0.942 1.499; H 1.483 -2.652 2.307; H 1.338 -2.599 0.471; H 0.358 -0.507 2.481; C -1.164 -2.020 -1.343; O -0.187 -1.006 -1.279; H -2.174 -1.598 -1.346; H -1.083 -2.712 -0.500; H -1.018 -2.578 -2.268; C -2.001 1.725 -0.458; O -1.370 0.788 0.388; H -2.924 2.048 0.023; H -1.362 2.597 -0.622; H -2.247 1.286 -1.429; C 2.359 0.790 -1.004; O 1.096 1.112 -0.469; H 2.943 0.181 -0.306; H 2.260 0.246 -1.947; H 2.898 1.720 -1.188"}}, {"species": "SiH(OMe)3", "name": "trimethoxysilane", "formula": "C3H10O3Si", "spin": "singlet", "starts_relaxed": {"by the learned potential": 32, "by DFT, until clearly higher": 3}, "in_PBE0-D3(BJ)": {"bonds_to_the_centre": [{"ligand": "H", "count": 1, "distances_Å": {"Si–H": 1.477}, "bond_order": 0.85, "relaxed_force_constant_N_per_m": 290, "ligand's_intrinsic_charge_e": -0.2}, {"ligand": "OMe", "count": 2, "distances_Å": {"Si–O": 1.624}, "bond_order": 0.8, "relaxed_force_constant_N_per_m": 497, "ligand's_intrinsic_charge_e": -0.45}, {"ligand": "OMe", "count": 1, "distances_Å": {"Si–O": 1.636}, "bond_order": 0.75, "relaxed_force_constant_N_per_m": 469, "ligand's_intrinsic_charge_e": -0.47}], "angles_degrees": {"H–Si–O": [106, 110, 114], "O–Si–O": [106, 108, 113]}, "centre's_charge_e": {"intrinsic": 1.57, "Bader": 3.15}, "dipole_moment_D": 1.27, "highest_filled_level_eV": -8.22, "orbital_gap_eV": 8.08, "zero_point_energy_kJ_per_mol": 360.3, "entropy_at_298_K_J_per_mol_K": 430, "strongest_harmonic_infrared_bands_[cm⁻¹,km/mol]": [[875, 225], [897, 215], [1148, 541], [1218, 302], [3023, 134]], "atoms_Å": "Si 0.000 0.000 0.000; H 0.276 -0.875 -1.157; C 1.457 1.952 1.131; O 1.268 1.010 0.096; H 0.607 2.637 1.208; H 2.352 2.531 0.902; H 1.593 1.454 2.094; C -1.751 1.474 -1.395; O -1.428 0.768 -0.219; H -1.520 0.891 -2.294; H -1.207 2.421 -1.449; H -2.820 1.685 -1.387; C -1.235 -1.589 1.790; O -0.129 -0.802 1.408; H -1.082 -1.913 2.819; H -1.325 -2.478 1.158; H -2.165 -1.020 1.731"}}, {"species": "C2H2", "name": "acetylene", "formula": "C2H2", "smiles": "C#C", "spin": "singlet"}], "run_times": ["search over shapes, conformers and spins, with the learned potential OrbMol-v2, 3 runs (4 to 21 atoms): 14 to 106 s each on 4 vCPUs (AMD EPYC).", "PBE0-D3(BJ) relaxations and vibrations, in the DFT code, 2 runs (17 to 21 atoms): 52 to 186 s each on 8 vCPUs (AMD EPYC).", "single points in four functionals, with PBE0's charges and bond orders, in the DFT code, 3 runs (17 to 21 atoms): 43 to 103 s each on 8 vCPUs (AMD EPYC).", "PBE0-D3(BJ) relaxations and vibrations, in the DFT code (4 atoms): 8 s on 4 vCPUs (AMD EPYC).", "single points in four functionals, with PBE0's charges and bond orders, in the DFT code (4 atoms): 18 s on 4 vCPUs (AMD EPYC).", "CCSD(T) in a triple-zeta basis, and MP2 in a quadruple-zeta one, in the DFT code, 2 runs (21 atoms): 218 to 330 s each on 32 vCPUs (AMD EPYC, Intel Xeon).", "CCSD(T) in a triple-zeta basis, and MP2 in a quadruple-zeta one, in the DFT code (17 atoms): 108 s on 16 vCPUs (AMD EPYC).", "CCSD(T) in a triple-zeta basis, and MP2 in a quadruple-zeta one, in the DFT code (4 atoms): 8 s on 4 vCPUs (AMD EPYC).", "search for the saddle point, with the learned potential OrbMol-v2 (21 atoms): 675 s on 4 vCPUs (AMD EPYC).", "PBE0-D3(BJ) saddle search and vibrations, in the DFT code (21 atoms): 363 s on 8 vCPUs (AMD EPYC)."]}